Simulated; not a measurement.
{"formula": "SrCuCrTe3", "space_group": "Cmcm", "property": "magnetocrystalline anisotropy and orbital moments", "method": {"name": "r²SCAN with spin–orbit coupling, in the projected form, by second variation, summed by tetrahedra, without the spins' canting", "program": "dft", "known_error": "On 20 ferromagnetic metals in our tests, given their measured structures and orders, it had the measured easy direction for 16 and the anisotropy constant within a factor of two for 10, but another order can reverse its sign. r²SCAN has no unique form for spins that can tilt. On 60 random magnets with small cells, in the DFT code but with smearing, older PAW data and coarser k-meshes, the spin–orbit part in its multicollinear form, which we trust less, differed from the projected form's by a median of 21%, and had the other sign for 6."}, "notes": ["These values belong to the calculated collinear order, which may well not be the real one, and another order would have others.", "The anisotropy field is 2K/M, the magnetic hardness is √(K/μ₀M²), and the bound on the energy product is for a coercivity as large as that field.", "The anisotropy is for 0 K, and includes the dipolar energy. We haven't tested the orbital moments against measurements.", "An element's sites are numbered as they come in the structure.", "The remaining notes are on the crystal's structure and ground state.", "r²SCAN+rVV10 can give a metal moments that are too large, or that the real one lacks, and can choose the wrong order."], "caution": "The crystal's structure or ground state is in some doubt; see the notes after the results.", "values": {"anisotropy_constant_MJ_per_m3": 0.54, "anisotropy_energy_meV_per_magnetic_atom": 0.52, "easy_axis": "b", "hard_axis": "c", "direction_is_clear_of_the_k_point_error": true, "anisotropy_field_T": 6.0, "magnetic_hardness_parameter": 3.62, "bound_on_the_energy_product_kJ_per_m3": 10, "spin_magnetisation_T": 0.23, "orbital_moments_μB": {"spins along b": {"Cu": -0.001, "Cr": 0.034, "Te1": 0.029, "Te2": 0.018}, "spins along a": {"Cu": -0.002, "Cr": 0.022, "Te1": 0.025, "Te2": 0.017}}}, "structure": {"cell": {"a": 4.19, "b": 13.78, "c": 10.725}, "sites": [["Sr", "4c", 0, 0.2386, 0.25], ["Cu", "4c", 0, 0.5375, 0.25], ["Cr", "4a", 0, 0, 0], ["Te", "4c", 0, 0.9286, 0.25], ["Te", "8f", 0, 0.3675, 0.5425]], "relaxed_in": "r²SCAN+rVV10", "starting_structure": "a calculated one from the Open Quantum Materials Database"}, "ground_state": {"method": "r²SCAN+rVV10", "program": "dft", "energy_above_hull_meV_per_atom": 86, "magnetic_order": "ferromagnetic", "kind_of_order_is_decided_in_this_method": false}, "notes_on_the_results": {"notes": ["Spin–orbit coupling is added to the collinear state by second variation. In r²SCAN the spin moments within atomic spheres are Cu −0.04, Cr 3.35, Te1 −0.09, Te2 −0.09 μB.", "The easiest direction is b. Spins along a cost 0.52 meV per magnetic atom more, and along c, the hardest, 1.30. The barrier between the first two is K = 0.54 MJ/m³, to within about 0.04 from the k-points and how they are summed.", "In meV per magnetic atom, the energy along a less that along b is made of +0.56 from spin–orbit coupling in second variation with smearing, −0.02 from removing the smearing and −0.02 from the dipolar fields between the atoms (without a sample's shape). Half the change in each element's spin–orbit energy is Sr +0.00, Cu +0.00, Cr −0.07, Te +0.69. That splits what two elements cause together equally between them, and would add up to the first part if second order were exact.", "Orbital moments are means over a site's atoms, projected on orthogonalised (Löwdin) atomic orbitals, in second variation, and positive where parallel to the atom's spin.", "The dipolar part is summed over the spin density of the run without spin–orbit coupling. It leaves out each atom's field on itself, taking an atom to be all the points that lie nearest to it.", "In its projected form, r²SCAN sees the spin density only along the direction that is being tested, so a tilt of the spins away from that direction has no exchange field. Symmetry lets the spins cant when they lie along some of these directions. The projected form leaves out the energy of that canting, which can exceed the whole anisotropy, and reverse its sign.", "The finest k-mesh has 1,152 points. The directions' energies are summed on it by tetrahedra, which have no smearing but converge more slowly with the k-mesh. The density, the spin and orbital moments and the elements' shares have a Gaussian smearing of 0.1 eV. The PAW data and the cutoff, of 528 eV, are the defaults of the DFT code.", "The remaining notes are on the crystal's structure and ground state.", "The magnetic order is undecided, since the lowest states are too close to rank with confidence."]}, "run_times": {"this_property": ["r²SCAN single point (12 atoms, 144 k-points, spin-polarised): 30 s on 8 vCPUs (Intel Xeon).", "NumPy and SciPy, dipolar sum over the spin density: 8 s on 8 vCPUs (Intel Xeon).", "r²SCAN single point with force-theorem magnetic anisotropy, continued from the converged state (12 atoms, 144 k-points, 1,152-point k-mesh for the non-self-consistent bands, spin-polarised): 4.5 min on 8 vCPUs (Intel Xeon).", "Together these used 41 vCPU-minutes."]}}